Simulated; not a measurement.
{"formula": "Ca(OH)2", "space_group": "P-3m1", "property": "relaxed structure and ground state", "method": {"name": "r²SCANh", "program": "dft", "in_general": "The crystal is relaxed with density functional theory in a plane-wave PAW code, using r²SCANh, a hybrid of r²SCAN with a tenth of exact exchange, with spin. DFT starts from a learned potential's guess (PET-MAD or PET-OMat) where that lies near the starting structure, and from the starting structure too where the guess goes far. A few collinear magnetic orders are tried wherever a moment survives, and the relaxation keeps the starting symmetry unless such an order lowers it. All this is at 0 K, for perfectly ordered crystals, without zero-point energy, spin–orbit coupling, a Hubbard U or long-range dispersion forces. Here r²SCAN relaxes each crystal first and searches its magnetic orders. r²SCANh then relaxes it again on a coarser k-mesh, and its energy is corrected to the usual mesh by the change that r²SCAN shows between the two. That leaves an error of about 2 meV per atom in an insulator, and up to 20 in a metal. Where both functionals give a crystal no moments and a gap of over 0.15 eV, and r²SCAN shows that the coarser mesh displaces its structure, that is corrected in the same way."}, "values": {"volume_Å3_per_atom": 10.75, "density_g_per_cm3": 2.29, "formation_energy_eV_per_atom": -2.028, "band_gap_eV": 5.8, "least_direct_gap_eV": 5.8, "magnetic_order": "none"}, "structure": {"cell": {"a": 3.579, "c": 4.846}, "sites": [["Ca", "1a", 0, 0, 0], ["O", "2d", "1/3", "2/3", 0.2357], ["H", "2d", "1/3", "2/3", 0.4336]], "relaxed_in": "r²SCANh", "starting_structure": "a measured one from the Crystallography Open Database", "before_relaxation": {"space_group": "P-3m1", "cell": {"a": 3.589, "c": 4.911}, "sites": [["Ca", "1a", 0, 0, 0], ["O", "2d", "1/3", "2/3", 0.2341], ["H", "2d", "1/3", "2/3", 0.4285]]}}, "measured": ["Measured at an unlisted temperature: a = 3.589 Å and c = 4.911 Å (Acta Crystallographica B 49, 812, 1993; COD 1001769). The relaxed volume is 1.9% smaller. In the measured cell, the relaxed fractional coordinates put every atom within 0.03 Å of its measured place."], "notes_on_the_results": {"notes": ["Relaxed Ca(OH)₂: space group P-3m1, 5 atoms in the primitive cell, 10.75 Å³ per atom, 2.29 g/cm³", "Neighbours: Ca has 6 O at 2.36 Å [CaO₆ octahedron, angles 81 to 99°]. O has 1 H at 0.96 Å and 3 Ca at 2.36 Å. H has 1 O at 0.96 Å, and faces 3 O at 2.61 Å (O–H···O 128°). The shortest Ca–Ca distance is 3.58 Å.", "The strongest bonds, judged by their lengths, form layers, and the shortest contact between those is H–H at 2.16 Å. Between atoms other than H it is O–O at 3.29 Å.", "Formation energy: −2.028 eV per atom, from fcc Ca (space group Fm-3m), O₂ molecules and H₂ molecules.", "Magnetism: no moments.", "r²SCAN had relaxed the crystal to 10.76 Å³ per atom.", "Band gap (r²SCANh): 5.80 eV, direct, at Γ. On this structure r²SCAN's gap is 4.92 eV, and direct."]}, "run_times": {"this_calculation": ["r²SCAN single point, 3 runs (5 atoms): from 1 s (72 k-points) to 3 s (864 k-points) on 4 vCPUs (Intel Xeon), summing to 7 s.", "r²SCAN relaxation, 2 runs (5 atoms): 4 s (864 k-points, 2 steps) and 7 s (240 k-points, 10 steps) on 4 vCPUs (Intel Xeon).", "r²SCANh relaxation (5 atoms, 72 k-points, 5 steps): 13 s on 16 vCPUs (Intel Xeon).", "r²SCAN single point with band energies, 2 runs (5 atoms, 240 k-points): 2 s (bands at 131 k-points) and 2 s (bands at 3 k-points) on 4 vCPUs (Intel Xeon).", "r²SCANh single point (5 atoms, 108 k-points): 3 s on 16 vCPUs (Intel Xeon).", "Together these used 5.7 vCPU-minutes."]}}